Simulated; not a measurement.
{"formula": "TaCo3", "space_group": "R-3m", "property": "magnetic moments under pressure", "method": {"name": "r²SCAN, from cells of slightly less and more volume with the shape and atoms relaxed, at 0 K", "program": "dft", "known_error": "In our tests of r²SCAN on three strongly magnetic metals, the net moment's fall with pressure was within 12% of the measured one in two of them, but three times too small in YFe₂, and in 29 crystals whose d ln m/d ln V was 1 or more, another meta-GGA found no magnetic order in half, and typically differed by a factor of two in the rest."}, "notes": ["The values leave out spin–orbit coupling.", "The remaining notes are on the crystal's structure and ground state.", "r²SCAN puts the magnetic metals Cr, Fe and Co too low in energy beside many of their compounds, so one that has been made can seem unstable, most of all where that element is among its competing phases.", "r²SCAN can give a metal moments that are too large, or that the real one lacks, and can choose the wrong order."], "caution": "Some of these results are doubtful; see the notes after them.", "structure": {"cell": {"a": 5.13, "c": 18.709}, "sites": [["Ta", "3a", 0, 0, 0], ["Ta", "6c", 0, 0, 0.218], ["Co", "9e", 0.5, 0, 0], ["Co", "18h", 0.1753, 0.8247, 0.1102]], "relaxed_in": "r²SCAN", "starting_structure": "a measured one from the Crystallography Open Database"}, "values": {"log_moment_slope_with_log_volume": 1.39, "hydrostatic_bulk_modulus_GPa": 253}, "ground_state": {"method": "r²SCAN", "program": "dft", "energy_above_hull_meV_per_atom": 21, "magnetic_order": "ferromagnetic"}, "notes_on_the_results": {"notes": ["With 2% less and more volume (steps of 0.02 in ln V), and the shape and atoms relaxed, in the same magnetic order, the pressure changes by +5.28 and −4.83 GPa, which is a bulk modulus of 253 GPa. Each 1% of volume changes a by 0.34% and c by 0.33%.", "The integral of the spin density's size, which is 0.83 μB per atom, changes by −2.75% when squeezed and by +2.82% when stretched, so d ln m/d ln V is 1.39. The net moment changes by −0.012 and +0.011 μB per formula unit.", "Its elastic constants didn't settle whether the structure is mechanically stable, and these results are for it with its symmetry kept."]}, "run_times": {"this_property": ["r²SCAN relaxation in a fixed cell, 5 runs (12 atoms, 675 k-points, spin-polarised): from 25 s (1 step) to 1.9 min (3 steps) on 16 vCPUs, summing to 5.4 min."]}}